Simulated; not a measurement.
{"formula": "OsTe2", "space_group": "Pa-3", "property": "formation and cohesive energy", "units": {"formation energy": "eV per atom", "cohesive energy": "eV per atom"}, "notes": ["The measured volume is a single paper's, mostly at room temperature, and other papers' can differ from it by 1 or 2%.", "These energies are for 0 K, without zero-point motion, and without spin–orbit coupling unless their method names it.", "The starting structure is a measured one from the Crystallography Open Database, with 12 atoms in the primitive cell.", "A method without structure_from relaxed the crystal itself. Its time sums all of its runs on this crystal, with any search of magnetic orders. A method with structure_from starts from that ground state, whose runs its time leaves out, and so does one with relaxed_again_from, which then relaxes the crystal by its own method. Runs on elements and free atoms, which many crystals share, are mostly left out too. Machines differ, so like runs' times can differ severalfold. K-points are counted before symmetry."], "calculated": {"the local density approximation": [{"method": "LDA", "program": "our DFT code", "notes": ["Its PAW files were made for PBE, and in tests two programs' LDA formation energies typically differed by 0.01 eV per atom, and by 0.02 in oxides."], "values": {"formation energy": -0.109}, "volume_above_measured_percent": -1.8, "vCPU_hours": 0.18, "longest_run": "Our DFT code, LDA single point with band energies (12 atoms, 250 k-points, bands at 60 k-points): 24 s on 4 vCPUs (AMD EPYC)"}], "GGAs": [{"method": "AM05", "program": "VASP 6.6.1", "values": {"formation energy": -0.082}, "volume_above_measured_percent": -0.8}, {"method": "BLYP", "program": "our DFT code", "values": {"formation energy": 0.055}, "volume_above_measured_percent": 10.5, "vCPU_hours": 0.19, "longest_run": "Our DFT code, BLYP single point with band energies (12 atoms, 250 k-points, bands at 163 k-points): 22 s on 16 vCPUs (Intel Xeon)"}, {"method": "PBE", "program": "VASP 6.6.1", "values": {"formation energy": -0.057}, "volume_above_measured_percent": 3.4}, {"method": "PBE", "program": "our DFT code", "values": {"formation energy": -0.049}, "volume_above_measured_percent": 3.5, "vCPU_hours": 0.14, "longest_run": "Our DFT code, PBE single point with band energies (12 atoms, 250 k-points, bands at 58 k-points): 17 s on 4 vCPUs (AMD EPYC)"}, {"method": "PBEsol", "program": "our DFT code", "values": {"formation energy": -0.097}, "volume_above_measured_percent": -0.2, "vCPU_hours": 0.16, "longest_run": "Our DFT code, PBEsol single point (12 atoms, 432 k-points): 22 s on 4 vCPUs (AMD EPYC)"}, {"method": "PBEsol", "program": "VASP 6.6.1", "values": {"formation energy": -0.102}, "volume_above_measured_percent": -0.2}, {"method": "revPBE", "program": "our DFT code", "values": {"formation energy": -0.022}, "volume_above_measured_percent": 4.7, "vCPU_hours": 0.14, "longest_run": "Our DFT code, revPBE single point with band energies (12 atoms, 250 k-points, bands at 58 k-points): 17 s on 4 vCPUs (AMD EPYC)"}, {"method": "RPBE", "program": "our DFT code", "values": {"formation energy": 0.006}, "volume_above_measured_percent": 5.2, "vCPU_hours": 0.17, "longest_run": "Our DFT code, RPBE single point (12 atoms, 432 k-points): 23 s on 4 vCPUs (AMD EPYC)"}], "GGAs with dispersion forces": [{"method": "BEEF-vdW", "program": "VASP 6.6.1", "values": {"formation energy": -0.009}, "volume_above_measured_percent": 5.0}, {"method": "optB86b-vdW", "program": "VASP 6.6.1", "values": {"formation energy": -0.053}, "volume_above_measured_percent": 2.4}, {"method": "optB88-vdW", "program": "VASP 6.6.1", "values": {"formation energy": -0.038}, "volume_above_measured_percent": 4.7}, {"method": "PBE+D3", "program": "our DFT code", "values": {"formation energy": -0.113}, "volume_above_measured_percent": 0.5, "vCPU_hours": 0.12, "longest_run": "Our DFT code, PBE+D3 relaxation (12 atoms, 128 k-points, 6 steps): 13 s on 4 vCPUs (AMD EPYC)"}, {"method": "rev-vdW-DF2", "program": "VASP 6.6.1", "values": {"formation energy": -0.053}, "volume_above_measured_percent": 2.5}, {"method": "revPBE+D3", "program": "our DFT code", "values": {"formation energy": -0.149}, "volume_above_measured_percent": -1.0, "vCPU_hours": 0.14, "longest_run": "Our DFT code, revPBE+D3 single point (12 atoms, 128 k-points, spin-polarised, light settings): 18 s on 4 vCPUs (AMD EPYC)"}, {"method": "rVV10", "program": "VASP 6.6.1", "values": {"formation energy": 0.02}, "volume_above_measured_percent": 7.9}, {"method": "vdW-DF-cx", "program": "VASP 6.6.1", "values": {"formation energy": -0.068}, "volume_above_measured_percent": 0.9}, {"method": "vdW-DF2", "program": "VASP 6.6.1", "values": {"formation energy": 0.074}, "volume_above_measured_percent": 15.3}, {"method": "vdW-DF3-opt2", "program": "VASP 6.6.1", "values": {"formation energy": -0.059}, "volume_above_measured_percent": 2.2}], "meta-GGAs": [{"method": "LAK", "program": "VASP 6.6.1", "values": {"formation energy": -0.057}, "volume_above_measured_percent": 6.1}, {"method": "MS2", "program": "VASP 6.6.1", "values": {"formation energy": -0.142}, "volume_above_measured_percent": -1.1}, {"method": "OFR2", "program": "VASP 6.6.1", "notes": ["In our tests this functional took one or more elements, which it isn't run on, to energies that seem too low by over 0.1 eV per atom. A compound could do the same."], "values": {"formation energy": -0.133}, "volume_above_measured_percent": 0.3}, {"method": "revTPSS", "program": "VASP 6.6.1", "notes": ["In our tests this functional took one or more elements, which it isn't run on, to energies that seem too low by over 0.1 eV per atom. A compound could do the same."], "values": {"formation energy": -0.059}, "volume_above_measured_percent": -0.1}, {"method": "r²SCAN", "program": "our DFT code", "values": {"formation energy": -0.131, "cohesive energy": 4.35}, "volume_above_measured_percent": 2.1, "vCPU_hours": 0.28, "longest_run": "Our DFT code, r²SCAN single point (12 atoms, 432 k-points): 22 s on 4 vCPUs (Intel Xeon)"}, {"method": "r²SCAN", "program": "VASP 6.6.1", "values": {"formation energy": -0.142, "cohesive energy": 4.33}, "volume_above_measured_percent": 1.9}, {"method": "r²SCAN", "program": "ABINIT 10.8.3", "values": {"formation energy": -0.102}, "volume_above_measured_percent": 3.2}, {"method": "r²SCAN+D3", "program": "our DFT code", "values": {"formation energy": -0.167}, "volume_above_measured_percent": 0.7, "vCPU_hours": 0.17, "longest_run": "Our DFT code, r²SCAN+D3 relaxation (12 atoms, 128 k-points, 6 steps): 17 s on 4 vCPUs (AMD EPYC)"}, {"method": "r²SCAN+D4", "program": "our DFT code", "values": {"formation energy": -0.159}, "volume_above_measured_percent": 1.1, "vCPU_hours": 0.19, "longest_run": "Our DFT code, r²SCAN+D4 relaxation (12 atoms, 128 k-points, 6 steps): 19 s on 4 vCPUs (AMD EPYC)"}, {"method": "r²SCAN+rVV10", "program": "our DFT code", "values": {"formation energy": -0.15, "cohesive energy": 4.68}, "volume_above_measured_percent": 1.0, "vCPU_hours": 0.29, "longest_run": "Our DFT code, r²SCAN+rVV10 single point with band energies (12 atoms, 250 k-points, bands at 181 k-points): 21 s on 16 vCPUs (Intel Xeon)"}, {"method": "r²SCAN-L", "program": "VASP 6.6.1", "notes": ["In our tests this functional took one or more elements, which it isn't run on, to energies that seem too low by over 0.1 eV per atom. A compound could do the same."], "values": {"formation energy": -0.094}, "volume_above_measured_percent": 3.4}, {"method": "SCAN", "program": "VASP 6.6.1", "values": {"formation energy": -0.136}, "volume_above_measured_percent": -0.6}, {"method": "r²SCAN+rVV10, corrected for spin–orbit coupling", "program": "our DFT code", "structure_from": "r²SCAN+rVV10", "spin_orbit_shift_from": {"formation energy": "r²SCAN+rVV10+SOC in our DFT code"}, "values": {"formation energy": -0.126}, "vCPU_hours": 0.18, "longest_run": "Our DFT code, r²SCAN+rVV10+SOC single point with density of states (12 atoms, 5×5×5 k-mesh, 10×10×10 k-mesh for the density of states): 17 s on 16 vCPUs (AMD EPYC)"}, {"method": "r²SCAN, corrected for spin–orbit coupling", "program": "our DFT code", "structure_from": "r²SCAN", "spin_orbit_shift_from": {"formation energy": "r²SCAN+SOC in our DFT code"}, "values": {"formation energy": -0.108}, "vCPU_hours": 0.2, "longest_run": "Our DFT code, r²SCAN+SOC single point with density of states (12 atoms, 5×5×5 k-mesh, 10×10×10 k-mesh for the density of states): 27 s on 16 vCPUs (AMD EPYC)"}], "hybrid functionals": [{"method": "B3LYP", "program": "our DFT code", "values": {"formation energy": -0.112}, "volume_above_measured_percent": 6.1, "vCPU_hours": 1.8, "longest_run": "Our DFT code, B3LYP single point (12 atoms, 54 k-points, spin-polarised): 1.7 min on 16 vCPUs (AMD EPYC)"}, {"method": "HSE06", "program": "our DFT code", "values": {"formation energy": -0.256}, "volume_above_measured_percent": 0.0, "vCPU_hours": 1.5, "longest_run": "Our DFT code, HSE06 relaxation (12 atoms, 54 k-points, 5 steps): 68 s on 16 vCPUs (Intel Xeon)"}, {"method": "HSE06", "program": "VASP 6.6.1", "values": {"formation energy": -0.271}, "volume_above_measured_percent": -0.4}, {"method": "HSE06+D3", "program": "our DFT code", "values": {"formation energy": -0.343}, "volume_above_measured_percent": -3.7, "vCPU_hours": 1.6, "longest_run": "Our DFT code, HSE06+D3 single point (12 atoms, 54 k-points, spin-polarised): 64 s on 16 vCPUs (AMD EPYC)"}, {"method": "HSEsol", "program": "our DFT code", "values": {"formation energy": -0.291}, "volume_above_measured_percent": -2.0, "vCPU_hours": 2.6, "longest_run": "Our DFT code, HSEsol relaxation (12 atoms, 54 k-points, 6 steps): 3.7 min on 16 vCPUs (Intel Xeon)"}, {"method": "PBE0", "program": "our DFT code", "values": {"formation energy": -0.277}, "volume_above_measured_percent": 0.1, "vCPU_hours": 1.5, "longest_run": "Our DFT code, PBE0 single point (12 atoms, 54 k-points, spin-polarised): 68 s on 16 vCPUs (AMD EPYC)"}, {"method": "r²SCAN0", "program": "our DFT code", "values": {"formation energy": -0.317}, "volume_above_measured_percent": -0.4, "vCPU_hours": 1.5, "longest_run": "Our DFT code, r²SCAN0 relaxation (12 atoms, 54 k-points, 5 steps): 62 s on 16 vCPUs (AMD EPYC)"}, {"method": "r²SCANh", "program": "our DFT code", "values": {"formation energy": -0.204}, "volume_above_measured_percent": 1.0, "vCPU_hours": 1.8, "longest_run": "Our DFT code, r²SCANh single point (12 atoms, 54 k-points, spin-polarised): 2.1 min on 16 vCPUs (Intel Xeon)"}, {"method": "HSE06, corrected for spin–orbit coupling", "program": "our DFT code", "structure_from": "HSE06", "spin_orbit_shift_from": {"formation energy": "r²SCAN+SOC in our DFT code"}, "values": {"formation energy": -0.231}, "vCPU_hours": 12, "longest_run": "Our DFT code, HSE06+SOC single point with band energies (12 atoms, 54 k-points, bands at 2 k-points): 12 min on 32 vCPUs (Intel Xeon)"}]}}